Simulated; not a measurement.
{"step": "Ru(dmpd)2* → Ru(CH3C(CH)CHC(CH2)CH3)(dmpd)* + H*", "abbreviations": {"dmpd": "2,4-dimethylpentadienyl, C7H11"}, "face": "Ru(0001)", "about": "Part of a network of reactions for the thermal atomic layer deposition of Ru on itself. The slab was cut from the crystal at rev-vdW-DF2's lattice (a = 2.711, c = 4.276 Å), and is 6.4 Å thick, with its lowest 50% of atoms held. In rev-vdW-DF2's tests of this slab with Cl, CO and an adatom, a finer k-mesh than the energies' moved an energy of adsorption by up to 0.01 eV (0.5%), a wider cell (where the site was the same) by 0.01 eV (0.6%), and more held layers by 0.07 eV (3.3%), where the percentages are of those energies' mean size.", "method": "Plane-wave PAW DFT in our DFT code. rev-vdW-DF2 made the structures and vibrations, from starts that learned potentials proposed, and r²SCAN+rVV10, optB88-vdW and RPBE are single points on those structures. optB88-vdW is close kin to rev-vdW-DF2, so their agreement shows little, and RPBE has no dispersion, so it binds large fragments too weakly. A star marks what is adsorbed. Each fragment is alone in its cell on a clean face, where a film that grows is crowded and rough. Energies are electronic, with no zero-point energy unless they say so. The slab is Ru100, with its lowest 50 atoms held, in a cell of 1.59 nm² by 27.5 Å, with a dipole correction. Its k-mesh is 2×2 shifted for structures and 3×3 shifted for energies, which are extrapolated from a Gaussian smearing of 0.2 eV. Each energy had a search for lower electronic states. rev-vdW-DF2's also tested for a magnet, and the other methods have spin only where it found one. Wavenumbers are with the slab held still, so by the reduced mass the stretch of a bond to one of its atoms is too low, by up to about half where that atom is much the lighter. Reactants and products are each at their lowest found, and apart, from runs that aren't among those timed here. For a metal complex that any cycle doses, a whole silane, H2, O2, O3 and N2O, that is only among the forms in which it lands from the gas. Free molecules and solids were relaxed in rev-vdW-DF2 too, in cells and meshes of their own, and each method has one cutoff for them and the slab. Atoms count as bonded within 1.22 times the sum of their covalent radii plus 0.1 Å, and hollows of different stacking aren't told apart.", "search": "The learned potential PET-MAD began 18 scans and 40 guesses with the bonds half made, and refined the lowest, which it also tried at 24 other places. Another learned potential climbed from 32 copies of the lowest tops. A second search began from a low pose of Ru(dmpd)2* that DFT had relaxed. DFT tried 5 of the lowest paths, and a lower one may exist. Moves between sites and conformers are taken to be faster than the step. One calculator jumped between all these structures, which is the likely cause of any warning on its trajectory's energy.", "known_errors": ["Against 15 barriers of small molecules on Ru, Rh, Ir and NiAl, derived from measurements (three are those of functionals that match molecular beams, one of them RPBE), the mean absolute error was 0.41 eV (46% of the mean size) in rev-vdW-DF2, 0.50 (55%) in r²SCAN+rVV10, 0.35 (39%) in optB88-vdW and 0.16 (18%) in RPBE. On average rev-vdW-DF2 put the 7 from the gas 0.56 eV (77%) too low, the 5 splittings on the surface 0.29 eV (31%) too low and the 3 recombinations 0.28 eV (22%) too high. In rev-vdW-DF2, 29 differences between them of over 0.2 eV (0.87 on average) were 58% off, and 86% had the right sign. So rev-vdW-DF2 missed our pass mark (0.2 eV and 25%, with differences under 50% off and 85% right in sign). RPBE met it. Trends between faces are barely tested. No measured case had a halogen, a precursor or a large ligand, or was on Mo or a silicide.", "In all 26 whole reactions that were checked against tabulated enthalpies (of metal halides, carbonyls and RuO₄), all four methods put the way from the gaseous precursor to the film too far uphill, by a mean 1.6 to 1.9 eV a molecule (47% to 57% of the mean size). Their spread doesn't show this error, and how it's shared among the steps is unknown.", "A random 162 steps were searched again on PET-MAD alone, about three times as hard and from another seed. In rev-vdW-DF2 its top was over 0.1 eV lower (about 14% of a typical barrier) in 24, and that much higher in 11. Only 10 of the lower ones were converged saddles that lead to the products, and those were at most 0.5 eV lower.", "As a test of the program alone, VASP made r²SCAN+rVV10 single points on the same structures for 1099 steps of smaller fragments without spin. Its barriers differed from our DFT code's by a mean 0.004 eV (0.6% of their mean size), and by at most 0.03."], "outcome": "The top is a saddle that was converged on DFT's forces, with a negative curvature along its mode. DFT relaxations from its two sides gave the structures before and after it. Those could stop at 0.05 eV/Å, so either may be a shelf and no true minimum.", "top_above_the_reactants_eV": {"rev-vdW-DF2": 0.23, "r²SCAN+rVV10": 0.25, "optB88-vdW": 0.29, "RPBE": 0.35, "range": "0.12 eV, 43% of their mean size (0.06 eV without RPBE)"}, "top_above_the_free_molecule_eV": {"rev-vdW-DF2": -1.23, "r²SCAN+rVV10": -1.71, "optB88-vdW": -1.13, "RPBE": 1.31, "range": "3.02 eV, 225% of their mean size (0.58 eV without RPBE)", "signs": "differ, but only by RPBE's"}, "reaction_energy_eV": {"rev-vdW-DF2": -3.03, "r²SCAN+rVV10": -3.22, "optB88-vdW": -2.74, "RPBE": -1.81, "range": "1.41 eV, 52% of their mean size (0.48 eV without RPBE)", "signs": "agree"}, "rates": {"about": "By transition-state theory, at kT/h over the highest in free energy of the top and the two sides, with no tunnelling, diffusion or count of equivalent paths. Where two fragments meet, a constant is per site, and is to be multiplied by both coverages. The adsorbate's atoms vibrate harmonically on a rigid slab, with imaginary modes and those under 50 cm⁻¹ raised to that, which understates the entropy of what is loosely bound.", "°C": [200, 300, 400], "forward": {"rev-vdW-DF2_zero_point_change_to_the_top_eV": -0.16, "rev-vdW-DF2_prefactor_over_the_top_at_300_°C_per_s": "8.7e+12", "log10_rate_constant_per_s": {"rev-vdW-DF2": [12.1, 12.3, 12.5], "r²SCAN+rVV10": [11.9, 12.1, 12.3], "optB88-vdW": [11.5, 11.8, 12.0], "RPBE": [10.8, 11.2, 11.6], "range": [1.3, 1.1, 0.9], "range_without_RPBE": [0.6, 0.5, 0.5]}}, "backward": {"rev-vdW-DF2_zero_point_change_to_the_top_eV": 0.09, "rev-vdW-DF2_prefactor_over_the_top_at_300_°C_per_s": "2.3e+14", "log10_rate_constant_per_s": {"rev-vdW-DF2": [-21.3, -15.1, -10.6], "r²SCAN+rVV10": [-23.6, -16.9, -12.2], "optB88-vdW": [-18.9, -13.1, -8.9], "RPBE": [-9.6, -5.4, -2.4], "range": [14.0, 11.5, 9.8], "range_without_RPBE": [4.7, 3.8, 3.3]}}, "from_the_gas": {"about": "Of an ideal gas that is trapped at every collision, and then either leaves or takes this step, on 15 sites a nm².", "collisions_per_site_and_s_at_10_Pa": [4700.0, 4300.0, 4000.0], "log10_chance_per_collision": {"rev-vdW-DF2": [0.0, 0.0, 0.0], "r²SCAN+rVV10": [0.0, 0.0, 0.0], "optB88-vdW": [0.0, 0.0, 0.0], "RPBE": [-16.3, -14.2, -12.6], "range": [16.3, 14.2, 12.6], "range_without_RPBE": [0.0, 0.0, 0.0]}}}, "in_rev-vdW-DF2": {"apart": {"Ru(dmpd)2*": "C to 1 Ru (×2); C to 3 Ru", "Ru(CH3C(CH)CHC(CH2)CH3)(dmpd)*": "Ru to 4 Ru; C to 2 Ru (×3); H to 1 Ru; C to 1 Ru (×4)", "H*": "H to 3 Ru"}, "along_the_path": {"before": {"eV_against_the_top_on_the_structures_mesh": -0.22, "parting_C31–H32_Å": 1.16, "bonded": "C to 1 Ru (×2); C to 3 Ru"}, "top": {"eV_against_the_top_on_the_structures_mesh": 0.0, "parting_C31–H32_Å": 1.54, "bonded": "C to 1 Ru (×2); C to 3 Ru; H to 1 Ru (×2)"}, "after": {"eV_against_the_top_on_the_structures_mesh": -0.86, "parting_C31–H32_Å": 3.19, "bonded": "C to 1 Ru (×2); C to 3 Ru; H to 3 Ru; H to 1 Ru"}}, "at_the_top": {"bonds_to_the_slab_Å": {"C20–Ru(s)": [2.25], "C30–Ru(s)": [2.33], "C31–Ru(s)": [2.11, 2.12, 2.24], "H32–Ru(s)": [1.77], "H33–Ru(s)": [1.89]}, "own_bonds_Å": {"Ru1–C2": 2.16, "Ru1–C5": 2.17, "C2–C5": 1.43, "C5–C6": 1.51, "Ru1–C10": 2.22, "C5–C10": 1.44, "Ru1–C12": 2.19, "C10–C12": 1.43, "Ru1–C13": 2.11, "C12–C13": 1.44, "C12–C16": 1.5, "Ru1–C20": 2.34, "Ru1–C23": 2.23, "C20–C23": 1.44, "C23–C24": 1.5, "Ru1–C28": 2.21, "C23–C28": 1.41, "Ru1–C30": 2.53, "C28–C30": 1.46, "C30–C31": 1.48, "C31–H33": 1.18, "C30–C34": 1.52}, "bader_charge_e": -0.21, "bader_charges_e": {"Ru1": 0.69, "C2": -0.11, "C5": -0.07, "C6": 0.02, "C10": -0.1, "C12": -0.06, "C13": -0.1, "C16": 0.02, "C20": -0.27, "C23": -0.05, "C24": 0.03, "C28": -0.1, "C30": -0.11, "C31": -0.38, "C34": 0.01}, "work_function_eV": {"clean": 5.29, "with_it": 3.96}, "d_band_centre_of_the_bonded_atoms_when_clean_eV": -1.46, "largest_move_of_a_slab_atom_Å": 0.1, "wavenumbers_cm-1": "725i 35 43 52 64 77 98 111 121 152 158 159 177 187 189 203 226 237 258 272 285 316 329 366 376 392 402 406 417 433 452 461 471 514 520 538 550 591 615 678 769 813 820 843 848 851 867 873 910 920 935 960 967 973 979 990 992 1001 1008 1011 1011 1044 1051 1102 1179 1182 1239 1260 1268 1316 1327 1339 1343 1355 1356 1357 1365 1379 1410 1416 1417 1421 1424 1431 1433 1438 1445 1470 1476 1481 2139 2536 2877 2902 2921 2927 2951 2979 2980 2988 3000 3000 3002 3005 3013 3028 3032 3037 3046 3078 3106", "structure_Å": "Ru1 0.00 0.00 3.71; C2 1.20 -0.33 5.48; H3 0.60 -0.11 6.37; H4 2.21 0.08 5.53; C5 1.07 -1.57 4.77; C6 2.28 -2.29 4.25; H7 3.13 -1.60 4.11; H8 2.60 -3.05 4.99; H9 2.09 -2.81 3.30; C10 -0.22 -2.10 4.40; H11 -0.20 -2.99 3.76; C12 -1.47 -1.42 4.49; C13 -1.56 -0.13 5.13; H14 -1.21 0.02 6.15; H15 -2.48 0.42 4.91; C16 -2.65 -2.00 3.76; H17 -2.35 -2.69 2.96; H18 -3.28 -2.56 4.48; H19 -3.28 -1.21 3.32; C20 -1.36 1.21 2.24; H21 -1.02 0.17 1.95; H22 -2.42 1.23 2.53; C23 -0.51 2.07 3.03; C24 -1.16 3.19 3.79; H25 -2.13 2.89 4.22; H26 -1.35 4.03 3.09; H27 -0.51 3.57 4.59; C28 0.89 1.93 3.09; H29 1.39 2.63 3.77; C30 1.85 1.09 2.38; C31 1.65 -0.10 1.51; H32 0.43 -0.97 1.86; H33 2.51 -0.86 1.81; C34 3.25 1.25 2.95; H35 4.00 0.69 2.36; H36 3.31 0.89 3.99; H37 3.54 2.31 2.95; Ru(s) -1.07 1.43 0.03; Ru(s) 1.73 1.46 0.08; Ru(s) 0.32 -0.96 0.10; Ru(s) 3.08 -0.96 0.01"}}, "notes": ["Ru(dmpd)2* is taken as it lands from the gas, with no full bond from its Ru to the slab. A form with one may be much lower, and may be the one in which it lands on another face.", "Whatever has over nine atoms other than H is in a wider cell than the rest. Each energy is taken against its own cell's clean slab.", "In RPBE the reactant lies above the free molecule at this structure, so that method's rates here mean little."], "run_times": ["a search for a fragment's poses with the learned potential PET-MAD (137 atoms): 585 s on 16 vCPUs (AMD EPYC).", "a search for a step's saddles with the learned potential PET-MAD, 2 runs (137 atoms): 1,117 to 1,326 s each on 16 vCPUs (AMD EPYC, Intel Xeon).", "rev-vdW-DF2 search for a saddle and its ends in our DFT code, with the learned potential PET-MAD choosing the steps, 3 runs (137 atoms): 2,708 to 6,498 s each on 16 vCPUs (AMD EPYC).", "rev-vdW-DF2 relaxation of a slab in our DFT code (100 atoms): 82 s on 16 vCPUs (AMD EPYC).", "rev-vdW-DF2 single point on a slab in our DFT code, with a search for lower electronic states, 3 runs (100 to 137 atoms): 43 to 2,735 s each on 16 vCPUs (AMD EPYC, Intel Xeon).", "r²SCAN+rVV10 single point on a slab in our DFT code, with a search for lower electronic states, 2 runs (100 to 137 atoms): 330 to 648 s each on 16 vCPUs (AMD EPYC, Intel Xeon).", "optB88-vdW single point on a slab in our DFT code, with a search for lower electronic states, 2 runs (100 to 137 atoms): 94 to 160 s each on 16 vCPUs (AMD EPYC).", "RPBE single point on a slab in our DFT code, with a search for lower electronic states, 2 runs (100 to 137 atoms): 73 to 175 s each on 16 vCPUs (AMD EPYC).", "searches for saddles and their ends with a learned potential, and not DFT (137 atoms): 15 s on one shared H100.", "rev-vdW-DF2 force constants of an adsorbate by finite differences in our DFT code, 7 runs (137 atoms): 1,404 to 3,090 s each on 16 vCPUs (AMD EPYC, Intel Xeon)."]}